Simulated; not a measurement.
{"material": "amorphous Si₅₆Ge₂₃Na₂₁ oxide", "nominal_atomic_percent": {"Ge": 8.57, "Na": 7.82, "O": 62.76, "Si": 20.86}, "how_its_cells_were_made": "The learned potential PET-MAD-S 1.6 cooled 6 melts of about 101 atoms (starting temperature 4100 to 4400 K) at 89 to 96 K/ps, with its pressure corrected to DFT's, to 45% of their starting temperature, and then to 300 K in a few ps. VASP, in r²SCAN+rVV10 without spin, then relaxed each glass's atoms and volume at 0 K. Springs kept the hot anions from pairing. So fast a quench leaves more disorder than a real glass has, and the composition may really crystallise or unmix.", "cell": "Number 5 of 6. One cell's values scatter about the glass's.", "atoms_in_the_cell": {"Ge": 8, "Na": 8, "O": 62, "Si": 21}, "structure": {"method": "A learned potential's quench, last relaxed in r²SCAN+rVV10 by our DFT code.", "cubic_cell_side_angstrom": 11.349, "positions_angstrom": {"Ge": [[10.23, 2.24, 4.11], [4.39, 4.61, 4.15], [2.83, 0.64, 5.45], [4.6, 7.59, 3.97], [1.5, 3.51, 6.66], [3.21, 10.18, 2.68], [0.3, 3.12, 10.8], [5.21, 7.78, 7.14]], "Na": [[3.5, 2.75, 9.33], [8.46, 3.26, 10.15], [9.29, 0.25, 11.26], [5.57, 1.81, 2.37], [8.98, 3.63, 6.87], [7.6, 7.69, 5.01], [2.21, 2.22, 2.72], [2.42, 8.55, 6.01]], "O": [[2.69, 0.05, 1.43], [4.09, 4.49, 5.87], [8.34, 5.89, 3.46], [10.24, 6.5, 5.14], [5.84, 7.88, 0.5], [1.61, 10.74, 5.78], [11.34, 10.91, 1.54], [0.16, 3.07, 3.05], [10.39, 5.55, 7.59], [1.72, 9.13, 2.29], [9.71, 3.96, 4.62], [1.64, 9.22, 8.55], [9.65, 3.66, 1.27], [1.04, 1.8, 0.58], [3.7, 6.16, 3.53], [6.6, 8.98, 6.72], [0.77, 4.3, 0.71], [2.33, 2.32, 5.65], [7.92, 9.41, 8.94], [10.5, 4.56, 10.04], [3.71, 6.7, 7.41], [4.88, 10.02, 1.87], [7.78, 1.84, 0.56], [0.73, 0.39, 8.32], [3.59, 9.01, 4.06], [6.51, 5.69, 10.45], [3.25, 11.21, 8.95], [9.25, 1.55, 2.8], [10.43, 1.97, 10.13], [0.96, 4.98, 5.8], [10.24, 8.56, 1.97], [10.44, 8.98, 8.51], [4.08, 3.27, 3.19], [7.86, 11.21, 6.88], [8.3, 7.05, 0.74], [0.4, 6.88, 9.36], [5.0, 4.63, 8.47], [0.62, 7.51, 6.83], [0.16, 1.02, 4.44], [1.26, 10.73, 10.66], [4.15, 0.38, 6.56], [7.65, 4.45, 8.43], [2.56, 4.25, 7.85], [6.12, 4.98, 4.24], [11.23, 9.76, 4.0], [0.03, 2.77, 7.23], [6.08, 8.02, 3.1], [9.16, 6.94, 9.47], [7.64, 9.44, 1.61], [4.1, 9.18, 7.41], [9.16, 1.68, 5.49], [6.34, 6.86, 8.13], [3.32, 0.31, 3.81], [5.35, 7.22, 5.48], [1.25, 2.66, 9.39], [10.32, 10.74, 6.19], [9.7, 1.25, 8.03], [9.39, 9.16, 10.96], [6.41, 5.54, 1.65], [7.44, 3.4, 2.68], [5.82, 10.88, 8.44], [10.84, 5.55, 2.72]], "Si": [[10.42, 5.89, 9.21], [6.77, 6.53, 0.43], [11.22, 1.78, 8.61], [1.25, 0.22, 0.7], [1.69, 10.75, 9.13], [9.19, 8.57, 9.45], [9.29, 0.57, 6.64], [4.34, 10.72, 7.83], [8.51, 2.55, 1.76], [0.15, 9.54, 2.42], [7.09, 4.94, 2.99], [0.13, 10.91, 5.1], [9.82, 5.44, 3.97], [11.26, 6.1, 6.34], [6.07, 8.93, 1.74], [3.89, 5.1, 7.35], [0.47, 8.15, 8.35], [8.91, 8.53, 1.04], [6.46, 5.38, 8.82], [7.09, 10.11, 7.74], [11.08, 4.15, 1.94]]}}, "density": {"method": "The volume that VASP's r²SCAN+rVV10 gave after the learned potential's quench.", "known_error": "It was 4% from the measured density (root mean square) in 45 oxide glasses and dense films.", "g_per_cm3": 2.67}, "thermal_conductivity": {"method": "Calculated by the harmonic theory of Allen and Feldman, in r²SCAN+rVV10 without spin, by our plane-wave PAW DFT code. That relaxed the cell's atoms again at its volume, to 0.003 eV/Å, and found its force constants by perturbation theory, at 500 eV and Γ. They were interpolated to 4×4×4 wavevectors, with the long-ranged forces of the Born charges. A mode's diffusivity sums its couplings to the others by the heat flux, and we gave that sum's delta function a Gaussian's standard deviation of 1.4 meV, which is four spacings of the lower half of the modes. The modes have Bose–Einstein statistics, and the structure is frozen at every temperature. Anharmonicity, the long free paths of sound waves, any electrons' heat and a film's interfaces are left out.", "known_error": "It usually reads low, and it failed its check on films. For about 55 bulk oxide glasses at room temperature, it gave a median 0.8 of the measured value, and 0.65 to 1.1 for eight in ten. About a quarter of those were measured as diffusivities, which we multiplied by our own heat capacities. For 19 oxide and nitride films the median was 0.8 too, but that range was 0.5 to 1.6, and it predicted the changes between one laboratory's films no better than assuming none. In–Zn and In–Ga–Zn oxides read 0.45 to 0.75, and no oxide of Hf or Zr could be checked. Other temperatures are nearly unchecked, and the cold values can be much lower still, as Si₃N₄'s was at 100 K.", "at_300_k_w_per_m_k": 0.677, "along_x_y_and_z_at_300_k_w_per_m_k": [0.673, 0.577, 0.781], "by_temperature_w_per_m_k": {"100 K": 0.373, "150 K": 0.496, "200 K": 0.577, "250 K": 0.634, "300 K": 0.677, "400 K": 0.736, "500 K": 0.772, "600 K": 0.796}}, "dielectric_response": {"method": "Perturbation theory in r²SCAN+rVV10 by our DFT code, on a shifted 2×2×2 mesh, with the ions' part from the harmonic modes at Γ. One soft mode can dominate that part in a cell.", "known_error": "These weren't themselves checked against measurements. In 356 oxide cells both constants were a median 2% above those of a method in VASP, whose static constant erred by about 25% against measured oxides. That one was 1.6 to 1.8 times too high for five of nine films with much La or Zr, and only 0.4 to 0.6 of the four highest measured constants, those of Nb₂O₅, SrTa₂O₆, LaLuO₃ and a bismuth borate.", "electronic_dielectric_constant": 2.29, "static_dielectric_constant": 5.68, "mean_born_charges_e": {"Ge": 3.27, "Na": 1.09, "O": -1.61, "Si": 3.1}}, "run_times": ["r²SCAN+rVV10 relaxation, perturbation theory with a field and Allen–Feldman sums in our DFT code (99 atoms): 419 s on 16 vCPUs (AMD EPYC)."]}